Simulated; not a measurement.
{"formula": "TiAl3C3", "space_group": "P6_3/mmc", "property": "Bader charges", "method": {"name": "r²SCAN, with Bader's analysis of the density", "program": "our DFT code", "known_error": "In our tests on over 100 crystals, our DFT code's and VASP's mean charges of an element differed by 0.01 e in the median, and by about 0.3 e at most, in perchlorates, where our DFT code's match a calculation with all the electrons."}, "notes": ["Sites are numbered by element in the order of the structure's list, and are given only where an element's atoms differ by 0.05 e or more.", "A Bader charge is not an oxidation state: in a salt it's usually smaller, and in an alloy it also counts how the atoms share the space.", "Our own script averages the atoms' charges, and gives any maximum of the density on a bond between two like atoms of a non-metal or metalloid to those atoms.", "Electrons between the atoms, as in an electride, count as an atom's unless the density has a maximum there."], "values": {"mean_charges_e": {"Ti": 1.7, "Al": 2.38, "C": -2.95}, "charges_of_unlike_sites_e": {"C1": -3.24, "C2": -2.8}, "mean_basin_volumes_Å3": {"Ti": 8.9, "Al": 4.1, "C": 18.5}}, "structure": {"cell": {"a": 3.294, "c": 16.275}, "sites": [["Ti", "2a", 0, 0, 0], ["Al", "2c", "1/3", "2/3", 0.25], ["Al", "4f", "1/3", "2/3", 0.6262], ["C", "2d", "1/3", "2/3", 0.75], ["C", "4f", "1/3", "2/3", 0.0837]], "relaxed_in": "r²SCAN", "starting_structure": "a calculated one from the Open Quantum Materials Database"}, "ground_state": {"method": "r²SCAN", "program": "our DFT code", "energy_above_hull_meV_per_atom": 58, "magnetic_order": "none"}, "run_times": {"this_property": ["Our DFT code, r²SCAN single point with Bader charges (14 atoms, 675 k-points): 17 s on 4 vCPUs (AMD EPYC)."]}}